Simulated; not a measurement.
{"material": "amorphous In₁₆Ge₁₂Te₇₂", "family": "selector and phase-change alloys", "design": {"base": "Te", "second": "In", "second_percent": 16, "third": "Ge", "third_percent": 12, "fourth": null, "fourth_percent": 0}, "nominal_atomic_percent": {"Ge": 12.0, "In": 16.0, "Te": 72.0}, "method": "One cell of this glass, which learned potentials quenched from the melt and DFT then relaxed. One cell's values scatter about the glass's. The melts were cooled under a load, which was chosen to bring six trial glasses near their measured densities. So fast a quench leaves more disorder than a real glass has, and the composition may really crystallise or unmix. VASP then calculated the cells in r²SCAN+rVV10 at one k-point, without spin. A cell counts as relaxed if no force is over 0.15 eV/Å. A learned potential proposes how the ions follow a strain or a field, and directions in which it slides are pinned. That can leave one cell's modulus a fifth too high. The moduli are Voigt's averages, an upper bound. Neighbours are counted within 0.4 Å of the sum of their covalent radii but not across four-membered rings, and their means are over the atoms. The mean bond length averages each kind of bond's median. The formation energy is from the elements' crystals and molecules, whose runs had their own cutoff and k-meshes, with no correction. The electrons' responses are plain r²SCAN's. The spectrum is of independent electrons on a finer mesh, with the empty bands raised by HSE06's shift. Tauc's line is fitted where α is 100,000 to 400,000 per cm. The index is at 1550 nm, from that spectrum alone. The index leaves out the defects' absorption, below the Tauc gap or under 0.25 eV in r²SCAN. A nearly gapless cell's index can be a fifth from the others'.", "check_against_measurements": {"summary": "Against measurements on chalcogenide films and glasses, this method's mean error, and its root-mean-square error in a change, were: density 3% low and 4% (32 cases, and 1 with no value); Young's modulus 14% low and 20% (32 cases); index 7% high and 11% (18 cases); dielectric constant κ 4% high and 24% (8 cases, and 2 with no value); Tauc gap 22% low and 29% (27 cases). Over amorphous materials of all sorts, they were 1% high and 2% for 50 bond lengths, and 1% high and 13% for 53 coordination numbers. Between like materials the Tauc gap did no better than predicting no change. There were too few cases to judge dielectric constant κ. No formation energy or thermal conductivity was compared.", "properties": {"density": {"bar": "met", "least_change_taken_as_resolved": "10%"}, "Young's modulus": {"bar": "missed, with an error in a change of 20%, against a bar of 13% and 44% for predicting no change", "least_change_taken_as_resolved": "22%"}, "refractive index": {"bar": "missed, with an error in a change of 11%, against a bar of 3.5% and 22% for predicting no change", "least_change_taken_as_resolved": "13%"}, "mean bond length": {"bar": "missed, with an error in a change of 2.7% among films, against a bar of 2% and 22% for predicting no change", "least_change_taken_as_resolved": "4%"}, "mean coordination number": {"bar": "missed, with an error in a change of 13% (15% among films), against a bar of 10% and 69% for predicting no change", "least_change_taken_as_resolved": "17%"}}, "failed": {"Tauc gap, between like materials": "an error in a change of 29%, against a bar of 9% and 24% for predicting no change"}}, "doubts": ["Its gap in r²SCAN is under 0.25 eV on the spectrum's finer mesh, and defect levels often inflate such a cell's ε∞, which here is 14.0."], "atoms_in_the_cell": {"Ge": 12, "In": 16, "Te": 72}, "density_g_per_cm3": 5.615, "youngs_modulus_gpa": 20.636, "mean_coordination": 2.96, "mean_bond_length_angstrom": 2.789, "formation_energy_ev_per_atom": -0.09, "static_dielectric_constant": 24.71, "refractive_index": 4.098, "tauc_gap_ev": 0.737, "bulk_modulus_gpa": 18.323, "shear_modulus_gpa": 7.863, "electronic_dielectric_constant": 13.958, "hse06_gap_between_levels_at_gamma_ev": 0.687, "failures": [], "structure_from_the_learned_potential": {"cubic_cell_side_angstrom": 15.01, "positions_angstrom": {"Ge": [[1.997, 12.853, 11.301], [11.227, 10.541, 8.008], [1.775, 12.809, 0.391], [9.865, 13.457, 0.387], [9.488, 2.469, 9.538], [11.417, 14.735, 3.868], [0.839, 11.749, 2.551], [11.604, 5.034, 1.933], [1.04, 10.668, 12.043], [8.569, 14.156, 11.4], [13.332, 0.321, 14.987], [9.086, 9.759, 0.932]], "In": [[11.277, 3.113, 6.182], [10.827, 14.493, 7.739], [4.174, 12.979, 3.726], [14.751, 7.213, 11.411], [8.397, 7.768, 13.164], [10.537, 6.616, 4.632], [3.072, 6.896, 8.471], [4.803, 9.262, 6.063], [12.662, 12.123, 5.242], [14.773, 0.497, 11.611], [2.606, 5.176, 1.991], [2.62, 1.356, 1.377], [4.634, 10.322, 9.449], [10.908, 6.199, 8.729], [12.056, 6.283, 13.31], [3.849, 9.173, 1.638]], "Te": [[9.067, 3.32, 11.954], [14.496, 9.737, 10.238], [5.524, 2.544, 7.049], [13.628, 14.444, 6.597], [13.224, 11.769, 2.527], [3.919, 2.918, 3.427], [2.404, 6.394, 11.124], [14.65, 11.231, 14.192], [5.247, 3.805, 9.552], [13.283, 9.754, 6.685], [6.528, 5.568, 4.95], [0.463, 13.839, 9.453], [8.067, 7.911, 4.799], [10.969, 8.807, 12.443], [8.763, 13.075, 2.875], [1.964, 1.537, 4.906], [3.871, 6.801, 4.676], [6.588, 11.051, 7.491], [4.976, 3.197, 13.888], [4.486, 12.786, 10.681], [12.912, 13.335, 13.193], [11.429, 10.065, 14.85], [9.924, 12.053, 6.308], [1.705, 12.441, 4.875], [10.498, 4.483, 14.671], [1.048, 9.098, 2.148], [8.361, 0.687, 14.699], [4.249, 14.099, 1.131], [0.159, 0.014, 1.841], [6.244, 3.963, 1.248], [8.075, 7.437, 0.874], [8.085, 0.246, 9.052], [13.524, 2.325, 13.349], [9.662, 8.695, 8.995], [0.219, 3.467, 8.116], [11.688, 12.489, 9.802], [13.354, 1.584, 4.675], [1.085, 8.112, 4.723], [11.964, 1.91, 8.96], [7.475, 11.641, 0.066], [11.177, 0.923, 1.404], [7.028, 1.337, 2.067], [5.909, 6.96, 7.935], [9.153, 11.632, 11.034], [13.714, 3.422, 2.089], [2.037, 5.098, 6.637], [6.936, 10.227, 12.655], [3.76, 11.09, 14.51], [12.725, 5.283, 10.72], [6.455, 14.534, 12.912], [9.547, 0.892, 5.498], [12.55, 5.746, 6.457], [2.493, 9.621, 7.727], [3.193, 1.108, 7.395], [14.58, 6.913, 14.188], [5.742, 8.031, 10.551], [4.942, 13.465, 7.382], [10.646, 0.419, 12.328], [12.132, 7.517, 2.523], [2.075, 14.702, 13.13], [1.168, 3.08, 10.646], [8.01, 5.84, 11.181], [9.764, 10.474, 3.312], [2.885, 8.978, 12.741], [9.807, 4.08, 3.561], [4.348, 6.711, 0.443], [6.051, 14.503, 5.071], [5.498, 10.443, 3.494], [3.759, 1.847, 10.834], [2.247, 3.405, 14.489], [0.171, 5.514, 3.334], [8.874, 4.314, 7.808]]}}, "structure_relaxed_by_dft": {"cubic_cell_side_angstrom": 15.209, "positions_angstrom": {"Ge": [[1.924, 12.962, 11.475], [11.313, 10.7, 8.2], [1.591, 12.958, 0.579], [9.965, 12.831, 14.991], [9.752, 2.732, 9.617], [11.743, 14.972, 3.779], [0.812, 11.769, 2.741], [11.946, 5.044, 1.978], [0.905, 10.839, 12.262], [8.78, 14.607, 11.51], [13.268, 0.461, 15.196], [8.977, 9.739, 1.273]], "In": [[11.523, 3.207, 6.235], [11.036, 14.797, 7.833], [4.303, 13.146, 3.839], [14.839, 7.353, 11.546], [8.454, 7.837, 13.424], [10.946, 6.78, 4.731], [2.964, 7.164, 8.641], [4.729, 9.396, 6.052], [12.769, 12.31, 5.421], [14.969, 0.51, 11.916], [2.795, 5.261, 1.696], [2.336, 1.404, 1.886], [4.573, 10.427, 9.642], [11.138, 6.342, 8.818], [12.16, 6.537, 13.58], [3.798, 9.267, 1.563]], "Te": [[9.246, 3.459, 12.078], [14.625, 9.913, 10.388], [5.386, 1.795, 7.065], [13.823, 14.623, 6.729], [13.407, 11.769, 2.744], [4.44, 3.413, 3.216], [2.316, 6.587, 11.289], [14.724, 11.501, 14.442], [4.985, 3.46, 9.29], [13.309, 9.871, 6.814], [6.9, 5.813, 4.584], [0.289, 13.992, 9.729], [8.498, 7.936, 5.493], [11.003, 9.101, 12.831], [9.566, 13.188, 2.489], [1.92, 2.671, 4.484], [4.184, 6.903, 4.775], [6.685, 10.809, 7.657], [4.807, 2.923, 13.997], [4.451, 12.873, 10.908], [12.921, 13.649, 13.42], [11.331, 10.266, 0.166], [10.019, 12.29, 6.514], [1.747, 12.768, 4.935], [10.837, 4.497, 14.912], [1.02, 9.138, 2.237], [8.765, 0.61, 14.922], [3.978, 14.384, 1.314], [15.089, 15.046, 1.741], [6.51, 3.767, 0.828], [8.271, 7.339, 0.959], [8.391, 0.478, 9.115], [13.723, 2.43, 13.554], [9.917, 8.827, 9.394], [0.236, 3.556, 8.206], [11.799, 12.685, 10.023], [13.737, 1.643, 4.848], [1.292, 8.066, 4.803], [12.217, 2.064, 8.985], [7.459, 11.625, 0.105], [11.257, 1.253, 1.507], [7.192, 1.279, 1.904], [5.805, 7.02, 8.274], [9.252, 12.052, 11.105], [14.041, 3.394, 2.227], [2.032, 5.271, 6.823], [6.91, 10.192, 12.898], [3.609, 11.309, 14.74], [12.77, 5.427, 10.977], [6.7, 15.12, 12.976], [9.862, 0.862, 5.459], [12.888, 5.879, 6.623], [2.475, 9.879, 7.802], [2.954, 0.801, 6.354], [14.723, 7.166, 14.348], [5.649, 8.128, 10.837], [5.652, 13.413, 7.547], [10.946, 0.604, 12.368], [12.407, 7.548, 2.476], [2.02, 14.695, 13.422], [1.167, 3.079, 10.758], [8.027, 5.921, 11.395], [9.383, 10.566, 3.693], [2.708, 9.131, 13.02], [10.132, 4.22, 3.702], [4.445, 6.902, 0.223], [6.586, 14.207, 5.064], [5.429, 10.53, 3.464], [3.567, 1.642, 10.808], [2.138, 3.245, 14.885], [0.429, 5.604, 3.211], [9.094, 4.512, 7.832]]}}, "run_times": ["melt and quench on a learned NEP in LAMMPS, and an anneal on PET-MAD-S 1.6, 6 runs (100 atoms): 960 to 1,313 s each on 4 vCPUs (AMD EPYC).", "r²SCAN+rVV10 relaxation in VASP, 6 runs (100 atoms): 954 to 2,750 s each on 16 vCPUs (AMD EPYC).", "r²SCAN response to a field in VASP, 3 runs (100 atoms): 1,916 to 4,099 s each on 16 vCPUs (AMD EPYC, Intel Xeon).", "r²SCAN+rVV10 force constants in VASP, 3 runs (100 atoms): 589 to 774 s each on 16 vCPUs (AMD EPYC).", "r²SCAN+rVV10 elastic constants in VASP, 6 runs (100 atoms): 1,009 to 2,078 s each on 16 vCPUs (AMD EPYC).", "HSE06 levels in VASP, 4 runs (100 atoms): 193 to 255 s each on 16 vCPUs (AMD EPYC).", "r²SCAN optical spectrum in VASP, 4 runs (100 atoms): 494 to 1,136 s each on 16 vCPUs (AMD EPYC, Intel Xeon).", "r²SCAN response to a field in VASP, with no result: 8,028 s on 16 vCPUs (AMD EPYC)."]}